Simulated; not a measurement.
{"material": "amorphous Al₃₉Sn₃₆In₂₅ oxide", "family": "amorphous oxide semiconductors", "design": {"base": "In", "second": "Al", "second_percent": 39, "third": "Sn", "third_percent": 36, "fourth": null, "fourth_percent": 0}, "nominal_atomic_percent": {"Al": 14.55, "In": 9.33, "O": 62.69, "Sn": 13.43}, "method": "One cell of this glass, which learned potentials quenched from the melt and DFT then relaxed. One cell's values scatter about the glass's. Springs kept the hot anions from pairing. So fast a quench leaves more disorder than a real glass has, and the composition may really crystallise or unmix. VASP then calculated the cells in r²SCAN+rVV10 at one k-point, without spin. A cell counts as relaxed if no force is over 0.15 eV/Å. A learned potential proposes how the ions follow a strain or a field, and directions in which it slides are pinned. That can leave one cell's modulus a fifth too high. The moduli are Voigt's averages, an upper bound. Neighbours are counted within 1.32 times the cation's usual distance to its three nearest anions, and their means are over the cations. The mean bond length averages each kind of bond's median. The formation energy is from the elements' crystals and molecules, whose runs had their own cutoff and k-meshes, with no correction. The electrons' responses are plain r²SCAN's. The spectrum is of independent electrons on a finer mesh, with the empty bands raised by HSE06's shift. Tauc's line is fitted where α is 30,000 to 200,000 per cm, and no gap is given where it ends well below the cells' lowest transitions. The index is at 633 nm, from ε∞ in a finite field, with that spectrum's dispersion.", "check_against_measurements": {"summary": "Against measurements on dense films and bulk glasses of oxides and oxynitrides, this method's mean error, and its root-mean-square error in a change, were: density 1% low and 5% (45 cases); Young's modulus 18% low and 21% (29 cases); index 1% high and 3% (34 cases); dielectric constant κ 3% low and 37% (76 cases); Tauc gap 13% low and 23% (31 cases, and 1 with no value). Over amorphous materials of all sorts, they were 1% high and 2% for 50 bond lengths, and 1% high and 13% for 53 coordination numbers. No formation energy or thermal conductivity was compared.", "properties": {"density": {"bar": "met", "least_change_taken_as_resolved": "12%"}, "Young's modulus": {"bar": "missed, with an error in a change of 21% (23% among films), against a bar of 11% and 64% for predicting no change", "least_change_taken_as_resolved": "26%"}, "refractive index": {"bar": "missed, with an error in a change of 4.1% among films, against a bar of 3.5% and 19% for predicting no change", "least_change_taken_as_resolved": "7%"}, "dielectric constant κ": {"bar": "missed, with an error in a change of 37% (45% among films), against a bar of 15% and 90% for predicting no change", "least_change_taken_as_resolved": "57%"}, "mean bond length": {"bar": "missed, with an error in a change of 2.7% among films, against a bar of 2% and 22% for predicting no change", "least_change_taken_as_resolved": "4%"}, "mean coordination number": {"bar": "missed, with an error in a change of 13% (15% among films), against a bar of 10% and 69% for predicting no change", "least_change_taken_as_resolved": "17%"}}}, "atoms_in_the_cell": {"Al": 14, "In": 10, "O": 62, "Sn": 13}, "density_g_per_cm3": 5.619, "youngs_modulus_gpa": 130.537, "mean_coordination": 5.216, "mean_bond_length_angstrom": 1.998, "formation_energy_ev_per_atom": -2.283, "static_dielectric_constant": 11.897, "refractive_index": 1.939, "bulk_modulus_gpa": 100.896, "shear_modulus_gpa": 50.817, "electronic_dielectric_constant": 3.625, "hse06_gap_between_levels_at_gamma_ev": 2.948, "failures": [], "structure_from_the_learned_potential": {"cubic_cell_side_angstrom": 10.643, "positions_angstrom": {"Al": [[8.3, 8.324, 10.636], [3.55, 5.898, 6.967], [7.397, 10.33, 1.411], [2.146, 7.675, 3.266], [5.03, 1.01, 3.683], [5.539, 9.396, 9.495], [4.109, 0.05, 1.131], [9.07, 1.796, 0.182], [10.451, 9.194, 2.34], [2.61, 8.794, 7.801], [0.97, 7.374, 5.671], [2.722, 3.282, 7.722], [2.908, 2.786, 1.931], [7.155, 6.032, 1.914]], "In": [[4.984, 2.419, 9.942], [1.717, 4.732, 10.132], [5.952, 5.911, 9.215], [9.091, 4.515, 5.244], [2.041, 4.137, 4.523], [10.286, 9.816, 8.344], [7.622, 2.759, 2.49], [5.589, 4.365, 4.74], [10.356, 5.841, 2.778], [0.222, 1.947, 7.065]], "O": [[1.408, 6.286, 4.109], [9.166, 0.545, 7.189], [4.975, 0.408, 10.226], [2.452, 10.497, 0.406], [0.14, 5.008, 0.981], [1.317, 0.455, 8.154], [4.191, 1.56, 2.027], [2.854, 6.362, 0.306], [6.958, 7.805, 2.549], [8.475, 9.857, 4.385], [1.634, 2.626, 0.738], [1.712, 3.252, 6.331], [3.935, 3.776, 0.453], [5.836, 9.938, 7.719], [10.628, 5.671, 9.123], [1.7, 8.715, 4.608], [3.792, 7.154, 2.983], [1.389, 8.599, 9.141], [3.045, 4.387, 2.711], [6.905, 9.402, 0.031], [0.572, 0.001, 2.852], [5.798, 5.286, 2.917], [8.836, 3.101, 9.657], [6.734, 1.847, 6.974], [3.902, 8.666, 9.079], [9.418, 3.393, 6.952], [9.626, 2.314, 1.772], [5.998, 2.566, 3.729], [2.465, 7.255, 6.778], [9.178, 8.279, 9.137], [6.108, 3.837, 9.037], [6.001, 8.05, 4.915], [5.787, 6.227, 0.59], [5.176, 6.419, 7.283], [3.132, 4.876, 8.338], [3.778, 4.828, 5.58], [3.819, 1.496, 5.071], [9.005, 9.45, 1.315], [7.48, 1.351, 0.839], [0.561, 0.926, 5.261], [8.708, 2.097, 4.339], [9.94, 7.853, 3.398], [3.791, 10.091, 3.482], [4.339, 8.915, 1.104], [1.965, 2.214, 3.404], [3.219, 9.999, 6.565], [7.826, 4.432, 1.305], [10.374, 6.015, 6.066], [8.082, 5.505, 8.614], [10.129, 0.614, 10.109], [3.987, 2.079, 8.028], [6.048, 10.456, 2.528], [0.069, 8.362, 6.869], [1.399, 2.948, 8.888], [7.151, 4.516, 6.072], [8.457, 6.724, 0.695], [6.515, 7.875, 8.919], [8.099, 7.554, 6.389], [10.596, 3.954, 3.895], [1.299, 8.212, 1.771], [8.349, 5.841, 3.65], [5.998, 0.215, 5.126]], "Sn": [[7.656, 3.467, 7.834], [1.398, 1.219, 10.034], [7.92, 0.687, 5.619], [6.232, 8.083, 6.926], [2.275, 0.049, 4.735], [8.106, 7.901, 4.311], [4.818, 0.762, 6.71], [9.155, 4.999, 10.415], [5.18, 8.621, 3.072], [10.63, 1.822, 3.432], [4.222, 5.548, 1.623], [9.605, 6.817, 7.762], [2.578, 8.388, 0.086]]}}, "structure_relaxed_by_dft": {"cubic_cell_side_angstrom": 10.627, "positions_angstrom": {"Al": [[8.289, 8.313, 10.623], [3.544, 5.894, 6.957], [7.381, 10.327, 1.399], [2.147, 7.669, 3.263], [5.028, 1.003, 3.676], [5.535, 9.378, 9.479], [4.102, 0.041, 1.13], [9.053, 1.794, 0.165], [10.429, 9.181, 2.341], [2.609, 8.783, 7.785], [0.966, 7.367, 5.652], [2.726, 3.28, 7.72], [2.912, 2.78, 1.931], [7.153, 6.026, 1.918]], "In": [[5.007, 2.406, 9.958], [1.715, 4.727, 10.119], [5.924, 5.907, 9.204], [9.072, 4.496, 5.222], [2.03, 4.129, 4.525], [10.274, 9.801, 8.334], [7.601, 2.769, 2.478], [5.569, 4.342, 4.739], [10.346, 5.838, 2.767], [0.214, 1.943, 7.056]], "O": [[1.409, 6.282, 4.106], [9.143, 0.542, 7.187], [4.96, 0.394, 10.206], [2.446, 10.473, 0.41], [0.146, 4.996, 0.976], [1.326, 0.451, 8.137], [4.194, 1.556, 2.017], [2.847, 6.349, 0.318], [6.952, 7.791, 2.547], [8.457, 9.839, 4.387], [1.631, 2.609, 0.75], [1.708, 3.243, 6.333], [3.937, 3.763, 0.472], [5.832, 9.931, 7.709], [10.624, 5.668, 9.1], [1.699, 8.715, 4.597], [3.789, 7.141, 2.982], [1.383, 8.575, 9.122], [3.044, 4.375, 2.724], [6.894, 9.385, 0.031], [0.569, 0.005, 2.831], [5.798, 5.266, 2.918], [8.831, 3.1, 9.628], [6.717, 1.854, 6.971], [3.898, 8.644, 9.064], [9.402, 3.389, 6.938], [9.598, 2.301, 1.761], [5.991, 2.554, 3.721], [2.46, 7.249, 6.762], [9.162, 8.264, 9.123], [6.096, 3.835, 9.033], [5.977, 8.042, 4.908], [5.783, 6.225, 0.598], [5.171, 6.406, 7.255], [3.138, 4.878, 8.334], [3.764, 4.811, 5.583], [3.819, 1.507, 5.069], [8.983, 9.442, 1.32], [7.448, 1.363, 0.811], [0.549, 0.928, 5.249], [8.693, 2.093, 4.329], [9.928, 7.843, 3.403], [3.787, 10.086, 3.471], [4.334, 8.892, 1.105], [1.974, 2.198, 3.403], [3.219, 9.988, 6.56], [7.816, 4.432, 1.289], [10.356, 6.004, 6.041], [8.065, 5.505, 8.597], [10.122, 0.611, 10.091], [3.986, 2.079, 8.04], [6.043, 10.442, 2.526], [0.061, 8.355, 6.846], [1.403, 2.95, 8.884], [7.134, 4.511, 6.061], [8.46, 6.717, 0.702], [6.5, 7.863, 8.902], [8.076, 7.53, 6.375], [10.584, 3.945, 3.875], [1.291, 8.195, 1.771], [8.332, 5.827, 3.63], [5.988, 0.209, 5.121]], "Sn": [[7.64, 3.475, 7.82], [1.408, 1.215, 10.016], [7.906, 0.69, 5.614], [6.215, 8.076, 6.913], [2.273, 0.063, 4.729], [8.095, 7.882, 4.307], [4.814, 0.772, 6.709], [9.145, 4.999, 10.389], [5.175, 8.605, 3.069], [10.618, 1.823, 3.412], [4.221, 5.531, 1.629], [9.59, 6.804, 7.742], [2.571, 8.368, 0.085]]}}, "run_times": ["melt and quench on the learned potential PET-MAD-S 1.6 (with VASP's single points, to correct its pressure), 6 runs (99 to 102 atoms): 2,372 to 5,598 s each on 16 vCPUs (AMD EPYC, Intel Xeon).", "r²SCAN+rVV10 relaxation in VASP, 6 runs (99 to 102 atoms): 382 to 778 s each on 16 vCPUs (AMD EPYC).", "r²SCAN response to a field in VASP, 4 runs (99 to 102 atoms): 1,986 to 3,472 s each on 16 vCPUs (AMD EPYC, Intel Xeon).", "r²SCAN+rVV10 force constants in VASP, 4 runs (99 to 102 atoms): 699 to 1,186 s each on 16 vCPUs (AMD EPYC).", "r²SCAN+rVV10 elastic constants in VASP, 6 runs (99 to 102 atoms): 990 to 1,863 s each on 16 vCPUs (AMD EPYC, Intel Xeon).", "HSE06 levels in VASP, 4 runs (99 to 102 atoms): 213 to 315 s each on 16 vCPUs (AMD EPYC, Intel Xeon).", "r²SCAN optical spectrum in VASP, 4 runs (99 to 102 atoms): 1,104 to 2,077 s each on 16 vCPUs (AMD EPYC, Intel Xeon)."]}